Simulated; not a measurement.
{"formula": "ZnIn2Te2S2", "space_group": "C2", "property": "electric field gradients and quadrupole couplings", "method": {"name": "r²SCAN+rVV10", "program": "dft", "known_error": "In our tests on 74 crystals, 83 quadrupole couplings of various elements lay typically 10% from the measured ones, and within 25% four times in five, though small ones can be far off."}, "notes": ["The gradients are for atoms at rest. Vzz is the tensor's principal value of largest size. A coupling is the size of eQVzz/h, for the isotope's tabulated quadrupole moment Q (Stone, IAEA, INDC(NDS)-0833, 2021). A site's number counts its element's sites in the structure's order.", "Spin–orbit coupling is left out, which can move the gradients at and beside In and Te. In our tests it moved some heavy elements' by next to nothing, and Bi's in Bi₂Se₃ by over half.", "The remaining notes are on the crystal's structure and ground state.", "Without spin–orbit coupling, a narrow gap in r²SCAN+rVV10 of a compound of Sb, Te, Hg or Tl can be too wide as well as too narrow."], "structure": {"cell": {"a": 8.179, "b": 11.522, "c": 5.893, "beta": 133.61}, "sites": [["Zn", "2a", 0, 0, 0], ["In", "2a", 0, 0.5071, 0], ["In", "2b", 0, 0.7756, 0.5], ["Te", "4c", 0.204, 0.1469, 0.4742], ["S", "4c", 0.2437, 0.8869, 0.004]], "relaxed_in": "r²SCAN+rVV10", "starting_structure": "a calculated one from the Open Quantum Materials Database"}, "values": {"sites": {"Zn": {"Vzz_1e21_V_per_m2": -1.69, "asymmetry": 0.48, "isotope": "67Zn", "quadrupole_coupling_size_MHz": 5.0, "highest_NQR_line_MHz": 1.44}, "In1": {"Vzz_1e21_V_per_m2": -3.76, "asymmetry": 0.27, "Vzz_axis": "at 65° to its shortest bond (to S)", "isotope": "115In", "quadrupole_coupling_size_MHz": 70.1, "highest_NQR_line_MHz": 11.6}, "In2": {"Vzz_1e21_V_per_m2": -1.93, "asymmetry": 0.05, "Vzz_axis": "at 80° to its shortest bond (to S)", "isotope": "115In", "quadrupole_coupling_size_MHz": 35.9, "highest_NQR_line_MHz": 5.99}, "Te": {"Vzz_1e21_V_per_m2": -27.7, "asymmetry": 0.46}, "S": {"Vzz_1e21_V_per_m2": -9.62, "asymmetry": 0.27, "isotope": "33S", "quadrupole_coupling_size_MHz": 16.1, "highest_NQR_line_MHz": 8.17}}}, "ground_state": {"method": "r²SCAN+rVV10", "program": "dft", "energy_above_hull_meV_per_atom": 64, "magnetic_order": "none"}, "notes_on_the_results": {"notes": ["By Löwdin's projections, In1's p orbital along the axis of Vzz holds 0.59 electrons, and the two across it 0.52 each on average; In2's p orbital along the axis of Vzz holds 0.59 electrons, and the two across it 0.54 each on average. These counts move charge from anions to cations, so they compare only between sites with like neighbours, and to about 0.03 electron. In our tests an imbalance of under 0.2 electron followed the gradient poorly."]}, "run_times": {"this_property": ["r²SCAN+rVV10 single point with electric field gradients (7 atoms, 200 k-points): 27 s on 4 vCPUs (AMD EPYC).", "r²SCAN+rVV10 single point (7 atoms, 200 k-points): 37 s on 4 vCPUs (AMD EPYC).", "Together these used 4.3 vCPU-minutes."]}}